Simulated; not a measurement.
{"formula": "K2Ag2GeS4", "space_group": "Fddd", "property": "electric field gradients and quadrupole couplings", "method": {"name": "r²SCAN", "program": "dft", "known_error": "In our tests on 74 crystals, 83 quadrupole couplings of various elements lay typically 10% from the measured ones, and within 25% four times in five, though small ones can be far off."}, "notes": ["The gradients are for atoms at rest. Vzz is the tensor's principal value of largest size. A coupling is the size of eQVzz/h, for the isotope's tabulated quadrupole moment Q (Stone, IAEA, INDC(NDS)-0833, 2021).", "The remaining notes are on the crystal's structure and ground state.", "The crystal's relaxation began in space group C2/c with 18 atoms in the primitive cell, and ended within 0.03 Å of the higher symmetry of space group Fddd.", "r²SCAN puts Cu's and Ag's filled d levels too high, so such a compound's gap is typically 0.6 to 1.1 eV too narrow, and can close."], "values": {"sites": {"K": {"Vzz_1e21_V_per_m2": -1.77, "asymmetry": 0.53, "Vzz_axis": "along c", "isotope": "39K", "quadrupole_coupling_size_MHz": 2.58, "highest_NQR_line_MHz": 1.35}, "Ag": {"Vzz_1e21_V_per_m2": -20.3, "asymmetry": 0.33}, "Ge": {"Vzz_1e21_V_per_m2": -0.97, "asymmetry": 0.48, "isotope": "73Ge", "quadrupole_coupling_size_MHz": 4.61, "highest_NQR_line_MHz": 0.754}, "S": {"Vzz_1e21_V_per_m2": 12.9, "asymmetry": 0.78, "isotope": "33S", "quadrupole_coupling_size_MHz": 21.6, "highest_NQR_line_MHz": 11.8}}}, "structure": {"origin_choice": 2, "cell": {"a": 6.378, "b": 13.378, "c": 21.075}, "sites": [["K", "16g", 0.125, 0.125, 0.3123], ["Ag", "16g", 0.125, 0.125, 0.5516], ["Ge", "8a", 0.125, 0.125, 0.125], ["S", "32h", 0.0668, 0.273, 0.4357]], "relaxed_in": "r²SCAN", "starting_structure": "a measured one from the Crystallography Open Database"}, "ground_state": {"method": "r²SCAN", "program": "dft", "energy_above_hull_meV_per_atom": 0, "magnetic_order": "none"}, "run_times": {"this_property": ["r²SCAN single point with electric field gradients (18 atoms, 96 k-points): 10 s on 16 vCPUs (AMD EPYC)."]}}